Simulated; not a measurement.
{"formula": "ZrRhPdIn", "space_group": "F-43m", "property": "plasma frequency and Fermi velocity", "method": {"name": "r²SCAN", "program": "The DFT code and BoltzTraP2 26.3.1", "known_error": "In our tests on 28 metals, its plasma frequencies missed the measured ones by 13% in the median and were mostly too high, most of all in the magnets Fe and FeSn, at 1.7 and 2.6 times the measured."}, "notes": ["BoltzTraP2 interpolated the bands from 104 irreducible k-points. The sums over the Fermi surface are at 300 K, without spin–orbit coupling. The plasma frequency is Drude's, unscreened. All electrons are taken to have one mean free path λ, which isn't calculated. Correlations that make electrons heavier are left out."], "values": {"plasma_frequency_eV": 4.46, "rms_fermi_velocity_1e5_m_per_s": 4.51, "resistivity_times_mean_free_path_1e-16_ohm_m2": 11.6}, "structure": {"cell": {"a": 6.529}, "sites": [["Zr", "4a", 0, 0, 0], ["Rh", "4c", 0.25, 0.25, 0.25], ["Pd", "4d", 0.75, 0.75, 0.75], ["In", "4b", 0.5, 0.5, 0.5]], "relaxed_in": "r²SCAN", "starting_structure": "a calculated one from the Alexandria database"}, "ground_state": {"method": "r²SCAN", "program": "dft", "energy_above_hull_meV_per_atom": 40, "magnetic_order": "none"}, "notes_on_the_results": {"notes": ["On their own k-mesh, these sums have 0.65 states per eV and atom at the Fermi level."]}, "run_times": {"this_property": ["r²SCAN single point with band energies, 3 runs (4 atoms, 9×9×9 k-mesh): from 8 s (bands at 45 k-points) to 23 s (bands at 320 k-points) on 4 vCPUs (AMD EPYC), summing to 42 s.", "BoltzTraP2, band interpolation and Boltzmann transport, 2 runs (4 atoms, 4 bands): 6 s (45 irreducible k-points) and 6 s (104 irreducible k-points) on 4 vCPUs (AMD EPYC).", "Together these used 3.6 vCPU-minutes."]}}